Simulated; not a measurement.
{"material": "Pm-3m ZrRu(110) on Pm-3m LaCd(110)", "family": "joints between two conductors", "design": {"substrate": "LaCd", "film": "ZrRu", "fit": 1}, "method": "One abrupt interface between two stoichiometric slabs in vacuum, at 0 K, with the film strained to the substrate. Indices are on the axes of each space group's standard setting. Each crystal was relaxed beforehand in r²SCAN+rVV10 in VASP. The learned potential PET-MAD ranked its faces and endings, and with D3 chose the arrangement, and but for magnetic metals and some other magnets set the film's thinning and inner displacements and each slab's far face, which DFT holds as they are. r²SCAN+rVV10 in our DFT code (PAW, 480 eV, dipole correction) relaxed up to 6 Å on each side of the interface, and the same atoms of each slab alone, for up to three pairs of endings. The values are those of the pair with the highest work of separation less the cost of its two cuts, which is the potential's less what the bare slabs gain in DFT.", "check_against_measurements": {"summary": "The works were compared with published values for 30 pairs. The 6 pairs of solid elements, whose values rest on estimated surface energies, were 0.27 J/m² off (root mean square), but the 24 of a metal on a carbide, nitride or boride, mostly measured as liquid drops and then raised by 28% (the median by which the solid metals' calculated surface energies exceed their liquids' measured surface tensions), were 1.3 J/m² too high on average, and their differences hardly beat predicting none (1.15 against 1.26 J/m²). The work functions of 41 faces, nearly all of elements, were 0.31 eV off, and 0.11 eV too low on average. Works between other compounds, and the distance, are unchecked. About a fifth of the library was added after this comparison: most of its magnets, ordered alloys and semimetals, every crystal of over 24 atoms, and those with Pr, Nd or a noble gas.", "properties": {"work of separation": {"bar": "missed, with an error in a change of 1.18 J/m², against a bar of 0.45 and 1.44 for predicting no change", "least_change_taken_as_resolved": "1.45 J/m²"}, "contact potential": {"bar": "missed, with an error in a change of 0.41 eV, against a bar of 0.30 and 0.82 for predicting no change", "least_change_taken_as_resolved": "0.45 eV"}}}, "warnings": ["Nothing tests how far the two crystals would react in time, or whether this interface could be grown. Other faces, endings or oxygen contents can give very different values."], "caution": "Some of these results are doubtful; see the notes after them.", "substrate": {"formula": "LaCd", "space_group": "Pm-3m", "lattice_lengths_A": [3.905, 3.905, 3.905], "face": "(110)", "cells_in_the_ending": 1, "outer_planes_before_relaxing": "LaCd, LaCd at 2.8 Å", "on_the_relaxed_bare_face": "each element's outermost atom lies at a depth of 0.0 Å for Cd and 0.0 Å for La", "bare_work_function_eV": 3.36}, "film": {"formula": "ZrRu", "space_group": "Pm-3m", "lattice_lengths_A": [3.254, 3.254, 3.254], "face": "(110)", "cells_in_the_ending": 1, "outer_planes_before_relaxing": "ZrRu, ZrRu at 2.3 Å", "on_the_relaxed_bare_face": "each element's outermost atom lies at a depth of 0.0 Å for Zr and 0.3 Å for Ru", "note": "The lattice lengths are the unstrained crystal's, and the bare levels the strained film's.", "bare_work_function_eV": 4.34}, "fit": "3 cells of ZrRu(110) on 2 of LaCd(110), with [1-11] along [1-10], in 43.1 Å² and 50 atoms; the film is strained by −2.0% and −2.0% in the plane and +1.9% along its normal", "values": {"work_of_separation_J_per_m2": 2.69, "shortest_distance_across_A": 2.66, "contact_potential_eV": 0.98}, "standard_errors": {}, "definitions": {"work_of_separation_J_per_m2": "The energy to part the interface into two relaxed slabs, with the film still strained.", "shortest_distance_across_A": "The shortest distance between an atom of the substrate and one of the film.", "contact_potential_eV": "The film's work function less the substrate's, on the bare faces that join."}, "search": ["the learned potential PET-MAD, with D3's dispersion, relaxed 32 placings, and has a work of separation of 2.90 J/m² for this one", "LaCd ends, before relaxing and in one cell of its face, in LaCd, LaCd at 2.8 Å", "ZrRu ends, before relaxing and in one cell of its face, in ZrRu, ZrRu at 2.3 Å"], "other_endings": [], "bonding": "shortest distance across 2.66 Å (Ru–La, the film's atom first); contacts within 1.17 times their covalent radii and 0.7 Å of both atoms' shortest: Ru–La 2.3 per nm² at 2.66 Å, Ru–Cd 4.6 per nm² at 2.84–2.90 Å, Zr–Cd 9.3 per nm² at 3.15–3.22 Å, Zr–La 4.6 per nm² at 3.26–3.32 Å", "structure": {"cell_A": [[0.0, 5.523, 0.0], [-7.811, 0.0, 0.0], [0.0, 0.0, 36.0]], "symbols": "La Cd La Cd La Cd La Cd La Cd La Cd La Cd La Cd La Cd La Cd Zr Ru Zr Ru Zr Ru Zr Ru Zr Ru Zr Ru Zr Ru Zr Ru Zr Ru Zr Ru Zr Ru Zr Ru Zr Ru Zr Ru Zr Ru", "substrate_atoms": 20, "positions_from_the_learned_potential_A": [[-3.91, 5.52, 6.52], [-1.95, 2.76, 6.69], [-3.91, 2.76, 9.37], [-1.95, 0.0, 9.17], [-3.91, 0.0, 12.05], [-1.95, 2.76, 12.05], [-3.93, 3.12, 14.67], [-1.82, 0.46, 14.69], [-3.86, 5.19, 17.04], [-2.08, 2.4, 17.45], [-0.0, 5.52, 6.52], [-5.86, 2.76, 6.69], [-0.0, 2.76, 9.37], [-5.86, 0.0, 9.17], [0.0, 0.0, 12.05], [-5.86, 2.76, 12.05], [-0.01, 3.13, 14.89], [-5.97, 0.44, 14.7], [-7.77, 5.2, 17.58], [-5.7, 2.43, 17.46], [-2.64, 4.24, 29.48], [-2.64, 1.47, 29.2], [-1.33, 0.56, 27.09], [-3.94, 5.16, 27.07], [-2.64, 4.24, 24.72], [-2.64, 1.48, 24.72], [-1.34, 0.56, 22.36], [-3.94, 5.16, 22.38], [-2.66, 4.18, 20.0], [-2.62, 1.41, 20.08], [-5.24, 0.56, 29.48], [-5.24, 3.31, 29.2], [-3.94, 2.4, 27.09], [-6.55, 1.48, 27.07], [-5.24, 0.56, 24.72], [-5.24, 3.32, 24.72], [-3.94, 2.4, 22.37], [-6.53, 1.49, 22.36], [-5.21, 0.61, 20.01], [-5.25, 3.37, 20.11], [-0.03, 2.4, 29.48], [-0.04, 5.16, 29.2], [-6.54, 4.24, 27.09], [-1.34, 3.32, 27.07], [-0.04, 2.4, 24.72], [-0.04, 5.16, 24.72], [-6.54, 4.24, 22.36], [-1.35, 3.3, 22.35], [-0.03, 2.4, 19.93], [-0.03, 5.16, 20.2]], "relaxed_positions_A": [[-3.91, 5.52, 6.52], [-1.95, 2.76, 6.69], [-3.91, 2.76, 9.37], [-1.95, 0.0, 9.17], [-3.91, 0.0, 12.05], [-1.95, 2.76, 12.05], [-3.91, 3.17, 14.74], [-1.87, 0.46, 14.72], [-3.84, 5.2, 17.21], [-2.02, 2.4, 17.51], [-0.0, 5.52, 6.52], [-5.86, 2.76, 6.69], [-0.0, 2.76, 9.37], [-5.86, 0.0, 9.17], [0.0, 0.0, 12.05], [-5.86, 2.76, 12.05], [-0.02, 3.12, 14.93], [-5.91, 0.41, 14.74], [-7.79, 5.2, 17.58], [-5.73, 2.45, 17.53], [-2.64, 4.22, 29.52], [-2.65, 1.45, 29.25], [-1.34, 0.54, 27.14], [-3.95, 5.14, 27.12], [-2.65, 4.22, 24.77], [-2.65, 1.46, 24.77], [-1.35, 0.54, 22.41], [-3.95, 5.14, 22.43], [-2.66, 4.16, 20.07], [-2.64, 1.38, 20.15], [-5.25, 0.54, 29.52], [-5.25, 3.29, 29.25], [-3.95, 2.38, 27.14], [-6.55, 1.46, 27.12], [-5.25, 0.54, 24.77], [-5.25, 3.3, 24.77], [-3.95, 2.38, 22.42], [-6.55, 1.47, 22.44], [-5.24, 0.58, 20.08], [-5.26, 3.37, 20.18], [-0.04, 2.38, 29.52], [-0.04, 5.14, 29.25], [-6.55, 4.22, 27.14], [-1.35, 3.3, 27.12], [-0.04, 2.38, 24.77], [-0.04, 5.14, 24.77], [-6.56, 4.21, 22.42], [-1.35, 3.29, 22.42], [-0.04, 2.39, 19.96], [-0.05, 5.15, 20.24]], "largest_force_eV_per_A": 0.019}, "notes_on_the_results": {"warnings": ["In the joined cell, through much of the slab of LaCd, some distances between neighbours have changed by about 0.3 Å beyond any strain, so it may no longer have the structure that is named."]}, "run_times": ["structure search with the learned potential PET-MAD and D3 (50 atoms): 80 s on 16 vCPUs (AMD EPYC).", "r²SCAN+rVV10 relaxation of a slab in our DFT code, 3 runs (20 to 50 atoms): 27 to 85 s each on 16 vCPUs (AMD EPYC, Intel Xeon).", "r²SCAN+rVV10 single point of a slab in our DFT code, 3 runs (20 to 50 atoms): 20 to 77 s each on 16 vCPUs (AMD EPYC, Intel Xeon)."]}